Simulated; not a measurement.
{"formula": "La2YSbO7", "space_group": "Imma", "property": "spin–orbit splittings at the band edges", "method": {"name": "r²SCAN with spin–orbit coupling", "program": "dft", "known_error": "In our tests on 11 semiconductors with no atom heavier than tellurium, r²SCAN's split-off energies were typically 5% under the measured ones (in Carrier and Wei, arXiv:cond-mat/0403409), while its gaps are usually too narrow, and its spin splittings have had only one test against measurement (Sakano et al., arXiv:1205.3005)."}, "notes": ["The bands, and so the gap, were made self-consistent with spin–orbit coupling, with no atom moved.", "The crystal has an inversion, which with time reversal keeps every level twofold, so no band's spins are split.", "Coordinates of k are in the reciprocal axes of the conventional cell.", "The remaining notes are on the crystal's structure and ground state.", "The gap in r²SCAN is typically 20 to 30% too narrow, by our tests."], "values": {"r²SCAN_gap_without_the_coupling_eV": 3.54, "r²SCAN_gap_with_the_coupling_eV": 3.55, "valence_top_at": "zone-boundary point k = (0, 0, 1)", "conduction_bottom_at": "Γ", "valence_spin_splitting_meV": 0, "valence_spin_splitting_coefficient_α_eV_Å": 0, "conduction_spin_splitting_meV": 0, "conduction_spin_splitting_coefficient_α_eV_Å": 0}, "structure": {"cell": {"a": 7.644, "b": 7.741, "c": 10.881}, "sites": [["La", "4a", 0, 0, 0], ["La", "4c", 0.25, 0.25, 0.25], ["Y", "4d", 0.25, 0.25, 0.75], ["Sb", "4b", 0, 0, 0.5], ["O", "4e", 0, 0.25, 0.1296], ["O", "4e", 0, 0.25, 0.4436], ["O", "4e", 0, 0.25, 0.857], ["O", "16j", 0.1899, 0.0252, 0.6231]], "relaxed_in": "r²SCAN", "starting_structure": "a guess, made by putting other elements into another crystal's structure, and relaxing or resizing it with learned potentials"}, "ground_state": {"method": "r²SCAN", "program": "dft", "energy_above_hull_meV_per_atom": 0, "magnetic_order": "none"}, "notes_on_the_results": {"notes": ["Without the coupling, neither edge is a threefold level that lies clear of the other bands, so no split-off energy is given."]}, "run_times": {"this_property": ["r²SCAN+SOC single point with band energies (22 atoms, 3×3×3 k-mesh, with a search for the band edges over many further k-points): 16 s on 16 vCPUs (AMD EPYC)."]}}